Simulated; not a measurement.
{"formula": "Hf3Zn4Ga2", "space_group": "C2/m", "property": "plasma frequency and Fermi velocity", "method": {"name": "r²SCAN", "program": "The DFT code and BoltzTraP2 26.3.1", "known_error": "In our tests on 28 metals, its plasma frequencies missed the measured ones by 13% in the median and were mostly too high, most of all in the magnets Fe and FeSn, at 1.7 and 2.6 times the measured."}, "notes": ["BoltzTraP2 interpolated the bands from 988 irreducible k-points. The sums over the Fermi surface are at 300 K, without spin–orbit coupling. The plasma frequency is Drude's, unscreened. All electrons are taken to have one mean free path λ, which isn't calculated. Correlations that make electrons heavier are left out."], "values": {"plasma_frequency_eV": 4.08, "rms_fermi_velocity_1e5_m_per_s": 5.57, "resistivity_times_mean_free_path_1e-16_ohm_m2": 17.2, "lowest_plasma_frequency_eV": 3.29, "highest_plasma_frequency_eV": 5.14, "resistivity_times_mean_free_path_along_best_axis_1e-16_ohm_m2": 12.4, "resistivity_times_mean_free_path_along_worst_axis_1e-16_ohm_m2": 22.7}, "structure": {"cell": {"a": 9.718, "b": 4.256, "c": 8.019, "beta": 116.15}, "sites": [["Hf", "2a", 0, 0, 0], ["Hf", "4i", 0.3318, 0, 0.3346], ["Zn", "4i", 0.0497, 0, 0.3854], ["Zn", "4i", 0.2743, 0, 0.944], ["Ga", "4i", 0.3902, 0, 0.7243]], "relaxed_in": "r²SCAN", "starting_structure": "a calculated one from the Alexandria database"}, "ground_state": {"method": "r²SCAN", "program": "dft", "energy_above_hull_meV_per_atom": 1, "magnetic_order": "none"}, "notes_on_the_results": {"notes": ["The plasma frequency is 5.14 eV at 19° from the normal to the bc plane, 3.56 at 19° from c and 3.29 along b, with a root mean square of 4.08. On their own k-mesh, these sums have 0.34 states per eV and atom at the Fermi level.", "The resistivity times λ is 12.4 × 10⁻¹⁶ Ω m² at 16° from the normal to the bc plane, 20.2 at 16° from c and 22.7 along b, with a harmonic mean of 17.2."]}, "run_times": {"this_property": ["r²SCAN single point with band energies, 5 runs (9 atoms, 288 k-points): from 12 s (bands at 148 k-points) to 23 s (bands at 988 k-points) on 16 vCPUs (AMD EPYC), summing to 91 s.", "BoltzTraP2, band interpolation and Boltzmann transport, 3 runs (9 atoms, 5 bands): from 5 s (148 irreducible k-points) to 8 s (988 irreducible k-points) on 4 vCPUs (AMD EPYC), summing to 20 s.", "Together these used 26 vCPU-minutes."]}}